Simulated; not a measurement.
{"formula": "Cu2FeAlO4", "space_group": "P-3m1", "property": "lattice thermal conductivity", "of": {"temperature_K": 300}, "method": {"name": "the phonons' Boltzmann equation with three-phonon, four-phonon and isotope scattering but none by spins, and wave-like tunnelling between branches, on forces from r²SCAN+U", "program": "The DFT code, phono3py 4.13 and FourPhonon 1.3, with our own scripts for the force constants", "known_error": "In our test of r²SCAN near 300 K on 44 crystals that are bonded in three dimensions, it lay typically 13% above single crystals' measured values and 50% above polycrystals', and one in ten was off by a factor of 2. None of those was a metal or a magnet, or held hydrogen."}, "notes": ["The conductivity is a mean over directions, for the perfect lattice as it is at 0 K, whether or not that survives to this temperature.", "The force constants were fitted to the forces in 28 randomly displaced supercells, with Born charges found by perturbation theory with PBEsol+U, on the crystal as relaxed in that, with a U of 3.5 eV on Fe.", "The strongest bonds set the cubic forces' share, which says little of a loosely held atom.", "The carriers' medians are weighted by the heat that each mode carries, and that of the free path needn't be the product of the other two. These medians follow whichever modes still carry the heat, so more scattering can raise them.", "Branches are counted from the lowest at each wavevector.", "The phonons' mesh has 1,445 wavevectors, and a listed mode's share of the heat is that of all its equivalent wavevectors together. The modes nearest Γ also stand for the longer waves that the mesh misses, so their shares, and those of the lowest frequencies, depend on the mesh.", "Tunnelling between branches is in the conductivity, and is left out of the shares of the heat and of the medians.", "The grains' walls are taken to scatter every phonon. The values by axis within one grain include tunnelling.", "The crystal is taken as perfectly ordered, and any mixing of its elements on one kind of site, as in a solid solution, would usually lower the conductivity, and greatly if their masses differ widely.", "An element's sites are numbered in the order in which the structure lists them.", "The heat capacity and the diffusivity too are the vibrations' alone.", "Wavevectors q are in the reciprocal axes of the conventional cell.", "The remaining notes are on the crystal's structure and ground state.", "r²SCAN binds monovalent Cu in oxides too weakly against divalent Cu and the metal, by about 0.1 eV for each Cu atom in our test against measurement. So it makes Cu₂O unstable against CuO and Cu, though the real one is stable.", "In our tests on oxides, the gap in r²SCAN with a U missed measured ones by 0.5 eV on average, and was about as often too wide as too narrow.", "r²SCAN+U can choose the wrong magnetic order, or give one to a crystal that really has none."], "caution": "The crystal's structure or ground state is in some doubt; see the notes after the results.", "values": {"conductivity_W_per_m_K": 30, "conductivity_by_axis_W_per_m_K": {"a": 24, "b": 24, "c": 42}, "isotopically_pure_conductivity_W_per_m_K": 30, "conductivity_in_100_nm_grains_W_per_m_K": 14, "conductivity_by_axis_within_one_100_nm_grain_W_per_m_K": {"a": 13, "b": 13, "c": 17}, "frequency_below_which_heat_is_carried_in_100_nm_grains_cm-1": {"50%": 155, "90%": 364}, "percent_of_heat_by_the_lowest_three_branches_in_100_nm_grains": 24, "lattice_thermal_diffusivity_mm2_per_s": 10, "isochoric_heat_capacity_MJ_per_m3_K": 2.93, "heat_carriers": {"median_free_path_nm": 110, "median_speed_km_per_s": 4.0, "median_lifetime_ps": 25, "percent_of_heat_capacity_that_carries_half_the_heat": 0.84}, "frequency_below_which_heat_is_carried_cm-1": {"50%": 74, "90%": 268}, "percent_of_heat_by_frequency_cm-1": {"0 to 50": 22, "50 to 100": 34, "100 to 150": 16, "150 to 200": 10, "200 to 250": 7, "250 to 300": 3, "300 to 350": 3, "350 to 400": 2, "over 400": 4}, "percent_of_heat_by_branch": {"1": 20, "2": 16, "3": 13, "4": 3, "5": 17, "6": 4, "7 to 24": 28}, "modes_that_carry_the_most_heat": [{"branch": 1, "at": "q = (1/17, 0, 0)", "equivalent_wavevectors": 6, "frequency_cm-1": 19, "speed_km_per_s": 2.6, "lifetime_ps": 560, "percent_of_heat": 5.1}, {"branch": 3, "at": "q = (0, 1/17, 1/5)", "equivalent_wavevectors": 6, "frequency_cm-1": 67, "speed_km_per_s": 7.9, "lifetime_ps": 62, "percent_of_heat": 4.1}, {"branch": 3, "at": "q = (1/17, 0, 1/5)", "equivalent_wavevectors": 6, "frequency_cm-1": 67, "speed_km_per_s": 7.9, "lifetime_ps": 58, "percent_of_heat": 3.9}, {"branch": 5, "at": "q = (0, 0, 1/5)", "equivalent_wavevectors": 2, "frequency_cm-1": 59, "speed_km_per_s": 9.9, "lifetime_ps": 95, "percent_of_heat": 3.1}, {"branch": 2, "at": "q = (0, 0, 1/5)", "equivalent_wavevectors": 2, "frequency_cm-1": 15, "speed_km_per_s": 2.6, "lifetime_ps": 1400, "percent_of_heat": 3.1}, {"branch": 1, "at": "q = (0, 0, 1/5)", "equivalent_wavevectors": 2, "frequency_cm-1": 15, "speed_km_per_s": 2.6, "lifetime_ps": 1400, "percent_of_heat": 3.1}, {"branch": 2, "at": "q = (1/17, 1/17, 1/5)", "equivalent_wavevectors": 12, "frequency_cm-1": 58, "speed_km_per_s": 5.1, "lifetime_ps": 55, "percent_of_heat": 2.5}, {"branch": 3, "at": "q = (1/17, 0, 0)", "equivalent_wavevectors": 6, "frequency_cm-1": 50, "speed_km_per_s": 5.8, "lifetime_ps": 56, "percent_of_heat": 2.5}], "heat_capacity_weighted_anharmonic_linewidth_percent_of_frequency": 1.7, "cubic_forces_at_classical_thermal_displacements_percent_of_harmonic": 15, "four_phonon_percent_of_heat_carrying_phonons_scattering": 12, "tunnelling_percent_of_conductivity": 1}, "structure": {"cell": {"a": 2.933, "c": 11.41}, "sites": [["Cu", "2d", "1/3", "2/3", 0.2546], ["Fe", "1a", 0, 0, 0], ["Al", "1b", 0, 0, 0.5], ["O", "2d", "1/3", "2/3", 0.0943], ["O", "2d", "1/3", "2/3", 0.4176]], "relaxed_in": "r²SCAN+U (U = 2.5 eV on Fe)", "starting_structure": "a calculated one from the Open Quantum Materials Database"}, "ground_state": {"method": "r²SCAN+U", "program": "dft", "energy_above_hull_meV_per_atom": 28, "magnetic_order": "antiferromagnetic"}, "notes_on_the_results": {"notes": ["The forces are those of the antiferromagnetic state that was calculated, at 0 K. Its spins then have less symmetry than the crystal, so the fit averages the force constants over their domains, and misses the harmonic forces by 1.9%. Heat that the spins carry is left out, and so is their scattering of phonons. That scattering would lower the lattice's part, above all where the spins are disordered. In our test at 300 K, MnF₂, MnO and MnTe, and NiO and Fe₂O₃ with a U, came out at 0.7 to 1.4 times their measured conductivities, but Cr₂O₃ at 3.4 times.", "The conductivity would be 19% higher without four-phonon scattering, and unchanged in the relaxation-time approximation.", "Our own correction for the longest sound waves, which phono3py's mesh samples poorly, gives 12% of the conductivity.", "By the fitted force constants, the lowest optical mode at Γ is 64 cm⁻¹, moving the atoms mostly perpendicular to c, with 40% of its kinetic energy on O (23% on O2 and 18% on O1), 37% on Fe and 20% on Al; and the lowest mode of the waves that double the cell, at A, is 36 cm⁻¹, moving the atoms mostly perpendicular to c, with 46% of its kinetic energy on Fe, 28% on Cu and 25% on O (25% on O1). Under 40 cm⁻¹ the fit can be off by tens of cm⁻¹, and can hide a weak instability. A mode can be low because its atoms are heavy, so these shares needn't show which atom is held most loosely.", "A separate calculation of its harmonic spectrum, by frozen waves, found no imaginary mode at its own wavevectors.", "The remaining notes are on the crystal's structure and ground state.", "A non-collinear magnetic order, of which none was calculated, is likely to be lower."]}, "run_times": {"this_property": ["Drawing of randomly displaced supercells: 2 s on 4 vCPUs (Intel Xeon).", "r²SCAN+U single point, 32 runs (spin-polarised): from 41 s (96 atoms, 2×2×2 k-mesh) to 5.4 min (128 atoms, 12 k-points) on 16 vCPUs, summing to 77 min.", "PBEsol+U single point (32 atoms, 28 k-points, spin-polarised): 23 s on 4 vCPUs (Intel Xeon).", "PBEsol+U single point, 2 runs (32 atoms, spin-polarised): 12 s (120 k-points) and 24 s (128 k-points) on 16 vCPUs (AMD EPYC).", "PBEsol+U relaxation (32 atoms, 60 k-points, spin-polarised, 6 steps): 37 s on 16 vCPUs (Intel Xeon).", "PBEsol+U single point with band energies, 3 runs (32 atoms, 120 k-points, spin-polarised): from 18 s (bands at 35 k-points) to 89 s (bands at 122 k-points) on 16 vCPUs, summing to 2.2 min.", "PBEsol+U DFPT permittivity and Born charges with their ground state (32 atoms, 120 k-points, further k-points of its own for the field's response, spin-polarised): 2.0 min on 16 vCPUs (AMD EPYC).", "phono3py and FourPhonon, phonon Boltzmann transport with three-phonon scattering and randomly sampled four-phonon processes, after a fit of force constants to given forces (8 atoms, 1,445 three-phonon q-points): 5.5 min on 16 vCPUs (AMD EPYC).", "Together these used 23 vCPU-hours."]}}